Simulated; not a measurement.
{"material": "amorphous Mg₀.₆Ca₀.₄O₁ on 4H-SiC", "family": "amorphous insulators on GaN and silicon carbide", "design": {"channel": "4H-SiC", "host": "Mg", "guest": "Ca", "share": 0.4, "nitrogen": 0}, "what": "one cell of amorphous Mg₀.₆Ca₀.₄O₁", "formula": "Ca24Mg36O60", "method": "Quenched from the melt with the learned potential PET-MAD, which also gave the vibrations, and relaxed with its cell in r²SCAN (our DFT code). The gap with vibrations is from one snapshot, so its difference from the gap at rest is noisy. A gap is at Γ. It passes over one filled level for every 20 anions, and up to as many empty ones that are spread over fewer than ten atoms. The optical permittivity is from r²SCAN in VASP.", "check_against_measurements": {"summary": "Barriers for holes were compared with 18 photoemission values from three groups, mostly of simple oxides on GaN. A change of insulator within one group's values was 0.63 eV off, against 1.03 eV for predicting no change, but among the metal oxides alone it was hardly better than predicting no change. Barriers for electrons failed the same check (1.6 eV off, no better than no change), and oxynitrides, the interface's own dipole and the other properties are unchecked.", "properties": {"barrier for holes": {"bar": "missed, with an error in a change of 0.63 eV, where 0.5 was allowed and predicting no change gives 1.03", "least_change_taken_as_resolved": "0.65 eV"}}, "failed": {"barrier for electrons": "an error in a change of 1.63 eV, against a bar of 0.50 and 1.60 for predicting no change"}}, "known_limit": "Against 12 measured cases on GaN and SiC, ten of this method's conduction edges were within about 0.8 eV, as often high as low. MgO's was about 3 eV too low, and that of an oxide of Al and Ti 1.5 eV too high. So a change in the barrier for electrons between insulators was no better than predicting none.", "caveats": ["By our own rule, a cell is partly crystallised if its cations' strongest Bragg peak is over half a perfect crystal's. Glassy ones have 0.15 to 0.4 of it, and some lie between.", "The hybrid's gaps of these glasses can miss those of real films by about 2 eV either way. Silica's is 9.9 eV against a measured 8.9 (Afanas'ev and Stesmans, 2000), and MgO's barriers on GaN are 2.3 eV for holes and 0.1 for electrons, against a measured 1.2 and 2.8 (Supardan and colleagues, 2019)."], "quench_ps": 13.8, "partly_crystallised": false, "density_g_cm3": 2.905, "optical_permittivity_zz": 3.085, "gap_ev": {"r2scan": 3.285, "hse06": 4.214, "dielectric_dependent_pbe0": 5.607, "dielectric_dependent_pbe0_with_vibrations": 5.411}, "cations": {"Ca": {"anions_around": 5.5, "median_bond_angstrom": 2.352}, "Mg": {"anions_around": 4.417, "median_bond_angstrom": 2.01}}, "largest_force_left_ev_angstrom": 0.019, "structure_from_learned_potential": {"lattice_angstrom": [[11.738, 0.0, 0.0], [0.0, 11.738, 0.0], [0.0, 0.0, 11.738]], "sites_fractional": [["Mg", 0.9574, 0.9364, 0.1491], ["Ca", 0.0851, 0.1709, 0.6354], ["Mg", 0.5792, 0.8072, 0.0818], ["Ca", 0.9891, 0.1916, 0.1938], ["Mg", 0.1629, 0.9171, 0.7871], ["O", 0.9696, 0.5806, 0.4924], ["O", 0.57, 0.4975, 0.6964], ["O", 0.6335, 0.1838, 0.5941], ["Mg", 0.7946, 0.7022, 0.2577], ["Mg", 0.1767, 0.9607, 0.2776], ["O", 0.7373, 0.7407, 0.4043], ["Mg", 0.066, 0.458, 0.4262], ["O", 0.143, 0.0726, 0.4075], ["O", 0.0597, 0.3616, 0.588], ["Mg", 0.3132, 0.5989, 0.0673], ["Ca", 0.6046, 0.976, 0.8574], ["O", 0.4357, 0.9735, 0.4749], ["Ca", 0.9475, 0.6055, 0.6815], ["O", 0.8125, 0.3403, 0.1433], ["Mg", 0.735, 0.1307, 0.4666], ["O", 0.965, 0.4925, 0.0339], ["O", 0.5778, 0.4488, 0.1676], ["O", 0.2575, 0.3292, 0.8201], ["Mg", 0.2478, 0.1184, 0.1325], ["O", 0.3063, 0.5068, 0.6434], ["O", 0.817, 0.9362, 0.0562], ["Mg", 0.3429, 0.8208, 0.496], ["O", 0.3641, 0.2135, 0.3977], ["Mg", 0.2969, 0.0691, 0.5091], ["O", 0.4869, 0.4809, 0.4478], ["O", 0.1795, 0.7954, 0.2465], ["Mg", 0.1986, 0.4295, 0.2089], ["Mg", 0.5521, 0.0397, 0.5879], ["O", 0.0674, 0.7875, 0.7217], ["O", 0.1619, 0.6745, 0.016], ["O", 0.2653, 0.1936, 0.6097], ["O", 0.2183, 0.4048, 0.3806], ["O", 0.3004, 0.8254, 0.8384], ["Ca", 0.5808, 0.851, 0.4052], ["Mg", 0.675, 0.4038, 0.8324], ["O", 0.8991, 0.15, 0.5362], ["Mg", 0.9198, 0.3129, 0.5003], ["Mg", 0.8241, 0.7733, 0.0431], ["Ca", 0.6749, 0.6558, 0.7806], ["Ca", 0.2304, 0.8689, 0.0367], ["Mg", 0.9716, 0.0367, 0.4262], ["Ca", 0.7865, 0.5629, 0.4687], ["Ca", 0.3348, 0.3011, 0.9985], ["Mg", 0.2018, 0.2327, 0.3554], ["O", 0.8904, 0.7122, 0.9039], ["O", 0.1793, 0.2557, 0.1922], ["Mg", 0.3937, 0.846, 0.2316], ["O", 0.4205, 0.7447, 0.3628], ["Ca", 0.3235, 0.3522, 0.5275], ["O", 0.9664, 0.3393, 0.3373], ["O", 0.6933, 0.6959, 0.1296], ["Mg", 0.8581, 0.5538, 0.9193], ["Ca", 0.4054, 0.4536, 0.8033], ["O", 0.1194, 0.0785, 0.7961], ["O", 0.8063, 0.5365, 0.2757], ["O", 0.1912, 0.7363, 0.4955], ["O", 0.745, 0.2541, 0.8779], ["Ca", 0.7824, 0.1688, 0.7107], ["Ca", 0.6034, 0.3631, 0.5533], ["O", 0.5577, 0.917, 0.2193], ["Ca", 0.6233, 0.2684, 0.0612], ["Ca", 0.7213, 0.0256, 0.2019], ["O", 0.5171, 0.3588, 0.9251], ["O", 0.6228, 0.0745, 0.0256], ["O", 0.1009, 0.5584, 0.8008], ["Mg", 0.7713, 0.3287, 0.3067], ["Mg", 0.1638, 0.4223, 0.7155], ["O", 0.8176, 0.4913, 0.7702], ["Mg", 0.105, 0.8549, 0.5734], ["O", 0.0678, 0.8909, 0.93], ["Ca", 0.3102, 0.141, 0.7861], ["Ca", 0.4808, 0.0972, 0.3168], ["O", 0.1082, 0.0183, 0.1299], ["Mg", 0.4598, 0.065, 0.0744], ["Mg", 0.1166, 0.5136, 0.9622], ["Mg", 0.4262, 0.7468, 0.9158], ["O", 0.4211, 0.739, 0.625], ["Ca", 0.0235, 0.7278, 0.3848], ["O", 0.7971, 0.7427, 0.6606], ["Ca", 0.8938, 0.3214, 0.9677], ["Ca", 0.8927, 0.8652, 0.785], ["O", 0.449, 0.2131, 0.1501], ["Ca", 0.2638, 0.6219, 0.3561], ["O", 0.4194, 0.5863, 0.9372], ["Ca", 0.5256, 0.5955, 0.2857], ["O", 0.0829, 0.5541, 0.2626], ["O", 0.3306, 0.9986, 0.2144], ["O", 0.2462, 0.9323, 0.6204], ["O", 0.2332, 0.4482, 0.049], ["Mg", 0.3871, 0.8829, 0.7072], ["Mg", 0.9433, 0.4625, 0.2091], ["O", 0.3183, 0.093, 0.9833], ["Mg", 0.0788, 0.6867, 0.1568], ["O", 0.9052, 0.0373, 0.2756], ["O", 0.6739, 0.1832, 0.3177], ["O", 0.7818, 0.0131, 0.8069], ["O", 0.4735, 0.0172, 0.7313], ["Mg", 0.7953, 0.0778, 0.9607], ["O", 0.5853, 0.7952, 0.9077], ["O", 0.9412, 0.1486, 0.0087], ["Ca", 0.4352, 0.3597, 0.2751], ["O", 0.6907, 0.9708, 0.5052], ["O", 0.9648, 0.8836, 0.4917], ["Ca", 0.2341, 0.6772, 0.691], ["Mg", 0.0651, 0.0562, 0.9534], ["Mg", 0.0631, 0.7271, 0.8884], ["O", 0.4063, 0.776, 0.082], ["Mg", 0.8015, 0.8419, 0.5255], ["Mg", 0.7292, 0.5062, 0.1301], ["Mg", 0.5395, 0.5018, 0.0107], ["Mg", 0.4569, 0.5783, 0.5877], ["O", 0.7009, 0.515, 0.9634], ["O", 0.7675, 0.3706, 0.4726], ["O", 0.933, 0.7665, 0.1858], ["O", 0.3549, 0.5342, 0.2183]]}, "structure_after_r2scan": {"lattice_angstrom": [[11.604, -0.035, 0.126], [-0.035, 11.669, -0.092], [0.126, -0.092, 11.809]], "sites_fractional": [["Mg", 0.9507, 0.9372, 0.1469], ["Ca", 0.0877, 0.1665, 0.6294], ["Mg", 0.5819, 0.8104, 0.0768], ["Ca", 0.9808, 0.1892, 0.1975], ["Mg", 0.1581, 0.917, 0.7802], ["O", 0.9724, 0.5743, 0.4958], ["O", 0.5682, 0.4979, 0.7041], ["O", 0.6355, 0.1903, 0.5984], ["Mg", 0.7951, 0.7112, 0.2583], ["Mg", 0.1739, 0.955, 0.2765], ["O", 0.7269, 0.7381, 0.4056], ["Mg", 0.0888, 0.465, 0.4394], ["O", 0.1365, 0.0715, 0.4059], ["O", 0.0747, 0.3601, 0.5821], ["Mg", 0.3195, 0.6135, 0.0624], ["Ca", 0.6014, 0.9784, 0.8512], ["O", 0.4344, 0.9788, 0.4752], ["Ca", 0.9458, 0.6043, 0.684], ["O", 0.8326, 0.3328, 0.1654], ["Mg", 0.7346, 0.1341, 0.466], ["O", 0.967, 0.4909, 0.0349], ["O", 0.6062, 0.421, 0.1991], ["O", 0.2449, 0.3365, 0.8384], ["Mg", 0.2451, 0.1145, 0.1361], ["O", 0.3088, 0.502, 0.6494], ["O", 0.81, 0.9312, 0.0548], ["Mg", 0.3426, 0.8185, 0.4904], ["O", 0.3453, 0.2129, 0.3928], ["Mg", 0.2934, 0.0748, 0.5038], ["O", 0.4963, 0.4803, 0.4536], ["O", 0.1892, 0.7884, 0.2413], ["Mg", 0.1725, 0.4209, 0.21], ["Mg", 0.5497, 0.0466, 0.5878], ["O", 0.0639, 0.7836, 0.7164], ["O", 0.1637, 0.6771, 0.0101], ["O", 0.2725, 0.1964, 0.6161], ["O", 0.2423, 0.4248, 0.3658], ["O", 0.2981, 0.8261, 0.8293], ["Ca", 0.5801, 0.862, 0.401], ["Mg", 0.6696, 0.4036, 0.8446], ["O", 0.9001, 0.1535, 0.5329], ["Mg", 0.9281, 0.3136, 0.4867], ["Mg", 0.8234, 0.7681, 0.0415], ["Ca", 0.6753, 0.6534, 0.7838], ["Ca", 0.2284, 0.8738, 0.0288], ["Mg", 0.9654, 0.0312, 0.4254], ["Ca", 0.7887, 0.5649, 0.4701], ["Ca", 0.3223, 0.3019, 0.0104], ["Mg", 0.1823, 0.2397, 0.3513], ["O", 0.8872, 0.7059, 0.9004], ["O", 0.1755, 0.2543, 0.1831], ["Mg", 0.3925, 0.8428, 0.2255], ["O", 0.4273, 0.7479, 0.3582], ["Ca", 0.3259, 0.3535, 0.5233], ["O", 0.0173, 0.3357, 0.3424], ["O", 0.6896, 0.6943, 0.1339], ["Mg", 0.8595, 0.5465, 0.92], ["Ca", 0.4048, 0.4553, 0.8126], ["O", 0.1154, 0.0804, 0.7927], ["O", 0.8116, 0.548, 0.2799], ["O", 0.1937, 0.7259, 0.4874], ["O", 0.7414, 0.2532, 0.8855], ["Ca", 0.7846, 0.172, 0.7128], ["Ca", 0.6142, 0.3695, 0.561], ["O", 0.5566, 0.9193, 0.2167], ["Ca", 0.6115, 0.2641, 0.0563], ["Ca", 0.7145, 0.0299, 0.1976], ["O", 0.5065, 0.3647, 0.9418], ["O", 0.6161, 0.0707, 0.0223], ["O", 0.0997, 0.5583, 0.802], ["Mg", 0.7204, 0.3311, 0.2965], ["Mg", 0.1659, 0.4202, 0.7188], ["O", 0.8117, 0.4877, 0.7723], ["Mg", 0.1019, 0.8464, 0.5673], ["O", 0.0629, 0.8909, 0.924], ["Ca", 0.3065, 0.1451, 0.7913], ["Ca", 0.4702, 0.0994, 0.3135], ["O", 0.104, 0.0136, 0.1333], ["Mg", 0.4517, 0.0544, 0.0752], ["Mg", 0.1243, 0.5094, 0.9617], ["Mg", 0.4298, 0.7544, 0.9057], ["O", 0.4205, 0.7402, 0.6189], ["Ca", 0.028, 0.717, 0.3807], ["O", 0.7963, 0.7373, 0.6581], ["Ca", 0.8912, 0.3175, 0.9805], ["Ca", 0.8892, 0.8615, 0.7872], ["O", 0.4387, 0.2099, 0.1481], ["Ca", 0.2796, 0.6242, 0.3319], ["O", 0.4288, 0.5945, 0.9345], ["Ca", 0.5582, 0.5993, 0.3014], ["O", 0.0822, 0.5583, 0.2634], ["O", 0.3284, 0.9964, 0.2135], ["O", 0.2398, 0.9312, 0.613], ["O", 0.2379, 0.4618, 0.0669], ["Mg", 0.3826, 0.8872, 0.6976], ["Mg", 0.9425, 0.455, 0.2335], ["O", 0.3075, 0.0845, 0.9832], ["Mg", 0.0781, 0.6831, 0.1511], ["O", 0.8942, 0.0351, 0.278], ["O", 0.6572, 0.1753, 0.3226], ["O", 0.7831, 0.0143, 0.8039], ["O", 0.4692, 0.0213, 0.7305], ["Mg", 0.7924, 0.0723, 0.9596], ["O", 0.5936, 0.7976, 0.9027], ["O", 0.9371, 0.1427, 0.0131], ["Ca", 0.4268, 0.3669, 0.2732], ["O", 0.6921, 0.9736, 0.511], ["O", 0.963, 0.8761, 0.4856], ["Ca", 0.2342, 0.6758, 0.6855], ["Mg", 0.0664, 0.0568, 0.9524], ["Mg", 0.0636, 0.7236, 0.8849], ["O", 0.4058, 0.796, 0.0671], ["Mg", 0.7968, 0.8398, 0.5272], ["Mg", 0.7434, 0.5012, 0.1363], ["Mg", 0.5301, 0.5096, 0.0396], ["Mg", 0.4586, 0.5767, 0.5928], ["O", 0.7021, 0.5034, 0.9793], ["O", 0.7728, 0.3685, 0.4552], ["O", 0.9344, 0.7682, 0.1809], ["O", 0.4151, 0.5576, 0.1873]]}, "run_times": ["r²SCAN and HSE06 on the channel's crystal in our DFT code (8 atoms): 8 s on 16 vCPUs (Intel Xeon).", "melt, quench and vibrations of the glass with PET-MAD, 6 runs (120 atoms): 1,305 to 1,945 s each on 4 vCPUs (AMD EPYC, Intel Xeon).", "r²SCAN relaxation of the glass in our DFT code, 6 runs (120 atoms): 197 to 710 s each on 16 vCPUs (Intel Xeon).", "levels of the glass in our DFT code, once with HSE06 and twice with dielectric-dependent PBE0, 6 runs (120 atoms): 541 to 1,906 s each on 16 vCPUs (Intel Xeon).", "melt and quench of the insulator on the channel with PET-MAD, 10 runs (294 atoms): 985 to 1,802 s each on 16 vCPUs (AMD EPYC, Intel Xeon).", "r²SCAN relaxation of the stack in our DFT code, 10 runs (390 atoms): 245 to 599 s each on 16 vCPUs (Intel Xeon)."]}